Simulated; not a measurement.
{"formula": "SmRhSn", "space_group": "P-62m", "property": "relaxed structure and formation energy", "method": {"name": "r²SCAN", "program": "our DFT code", "known_error": "On compounds of trivalent lanthanides with 4f in the core in our tests, it missed measured volumes by 1.5% and five formation enthalpies by 0.1 eV per atom on average. Its competing phases and elements may have used one too. Put on one zero, their energies agreed within 0.13 meV per atom in nine of ten, but about one magnetic run in fifty ended in another state."}, "notes": ["A learned potential took the relaxation's first steps, and DFT finished it. No distortion of lower symmetry was looked for, except any that an order of spins or orbitals brings, so the crystal may be unstable against one.", "The values with spin–orbit coupling rest on a further run, with no atom moved. All the others leave it out. The coupling's change in the states at the Fermi level is from a coarse mesh of k-points, which in our tests left it up to 0.06 per eV per atom off.", "The hull is built from a list of measured and predicted phases of these elements, in the same method. Most of those were relaxed by a learned potential and then loosely by DFT, which in a few left the potential's cell as it was.", "The states at the Fermi level are averaged over about 0.1 eV.", "A label such as Rh1 counts that element's sites, in the structure's order.", "Sm is calculated as trivalent, with its 4f electrons held in the core, so their moment and levels are left out. Its PAW file is pslibrary's, regenerated with an added f projector that was set by agreement with VASP.", "Holding 4f in the core leaves false steps in formation energy from one lanthanide to the next. The energy above the hull mostly cancels these steps. r²SCAN puts grey tin, the reference for Sn, about 0.1 eV per atom too far below white tin, the metal (against the real difference in Mehl et al., arXiv:2010.07168). So a metal's formation energy can be about 0.1 eV too high for each Sn atom, as our fit to measured intermetallics also finds, with a wide scatter. That changes its energy above the hull only where elemental Sn is a competing phase. A frozen 4f shell overstates the lanthanides' contraction. In our r²SCAN tests against measured cells, insulators' volumes were typically 2% too large with Pr or Nd and 1 to 2% too small with Dy to Tm, against 0.5% too large with Y, La or Lu.", "Its values with spin–orbit coupling are our DFT code's without it, plus the changes that VASP finds in r²SCAN, since our DFT code can't add it with our PAW files that hold 4f electrons in the core."], "caution": "Some of these results are doubtful; see the notes after them.", "structure": {"cell": {"a": 7.551, "c": 3.948}, "sites": [["Sm", "3f", 0.4101, 0, 0], ["Rh", "1a", 0, 0, 0], ["Rh", "2d", "1/3", "2/3", 0.5], ["Sn", "3g", 0.7438, 0, 0.5]], "relaxed_in": "r²SCAN", "before_relaxation": {"source": "a calculated one from the Materials Project", "space_group": "P-62m", "cell": {"a": 7.501, "c": 4.018}, "sites": [["Sm", "3f", 0.4102, 0, 0], ["Rh", "1a", 0, 0, 0], ["Rh", "2d", "1/3", "2/3", 0.5], ["Sn", "3g", 0.7456, 0, 0.5]]}}, "values": {"formation_energy_eV_per_atom": -0.94, "energy_above_hull_meV_per_atom": 0, "band_gap_eV": 0.0, "states_at_fermi_level_per_eV_per_atom": 0.8, "unenhanced_sommerfeld_coefficient_mJ_per_K2_per_mol_of_atoms": 1.89, "density_g_per_cm3": 9.5, "volume_Å3_per_atom": 21.66, "magnetic_order_without_4f_moments": "none", "formation_energy_with_spin_orbit_eV_per_atom": -0.938, "band_gap_with_spin_orbit_eV": 0.0, "states_at_fermi_level_with_spin_orbit_per_eV_per_atom": 0.79, "dimensions_of_bonding": 3, "is_polar": false, "nearest_neighbours_Å": {"Rh–Sn": 2.76, "Sm–Rh": 3.02}, "neighbours": {"Sm": "5 Rh (4 at 3.02 and 1 at 3.10 Å) and 6 Sn (2 at 3.20 and 4 at 3.35 Å)", "Rh1": "6 Sn at 2.76 Å and 3 Sm at 3.10 Å", "Rh2": "3 Sn at 2.85 Å and 6 Sm at 3.02 Å", "Sn": "4 Rh (2 at 2.76 and 2 at 2.85 Å), 6 Sm (2 at 3.20 and 4 at 3.35 Å) and 2 Sn at 3.35 Å"}, "shortest_distances_of_other_pairs_Å": {"Sm–Sm": 3.95, "Rh–Rh": 3.95}, "lowest_mixture_of_other_formulas": [{"formula": "Sm2RhSn2", "space_group": "C2/m", "share_of_atoms": 0.417, "formation_energy_eV_per_atom": -0.912, "structure_is_by_analogy": true}, {"formula": "Sm2Rh4Sn3", "space_group": "Cmce", "share_of_atoms": 0.375, "formation_energy_eV_per_atom": -0.797, "structure_is_from": "OQMD"}, {"formula": "Sm2Rh2Sn", "space_group": "C2/c", "share_of_atoms": 0.208, "formation_energy_eV_per_atom": -0.891, "structure_is_from": "Alexandria"}], "energy_above_that_mixture_meV_per_atom": -76}, "notes_on_the_results": {"notes": ["The formation energy is relative to rhombohedral Sm, fcc Rh and grey Sn.", "Learned potentials relaxed some other structures of this formula and put them higher, and DFT didn't calculate them, so one may still be lower. The nearest is in space group Pnma, and is estimated to lie about 15 meV per atom higher.", "The relaxed crystal is itself among the listed phases, one from the Materials Project, and the Materials Project or the COD lists a sample in its space group.", "No lower state came from starting with parallel or opposed spins."]}, "run_times": {"relaxation_and_ground_state": ["The learned potential PET-OMat, first guess at the structure, which DFT may not use (9 atoms): 8 s on 4 vCPUs (Intel Xeon).", "Our DFT code, r²SCAN single point, 12 runs: from 6 s (9 atoms, 225 k-points, light settings) to 80 s (18 atoms, 5×5×5 k-mesh, spin-polarised, light settings) on 4 vCPUs, summing to 6.8 min.", "Our DFT code, r²SCAN single point (18 atoms, 5×5×5 k-mesh, spin-polarised, light settings): 16 s on 16 vCPUs (AMD EPYC).", "Our DFT code, r²SCAN relaxation, 2 runs (9 atoms): 48 s (637 k-points, 5 steps) and 78 s (250 k-points, 9 steps) on 4 vCPUs (Intel Xeon).", "Our DFT code, r²SCAN single point with band energies (9 atoms, 270 k-points, bands at 128 k-points): 35 s on 4 vCPUs (Intel Xeon 6975P-C)."]}}